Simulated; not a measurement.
{"formula": "Nb2VPt", "space_group": "P4_2/mmc", "property": "orbital make-up of the electronic states", "method": {"name": "r²SCAN, with Löwdin's projections of the states", "program": "our DFT code", "known_error": "In our tests on 61 crystals, our DFT code and VASP agreed within 0.05 eV on a centre and 1 point on a share nine times in ten, but another choice of orbitals often changes a share by 10 to 60% of itself, and typically moves a centre by 0.1 eV, or by 0.3 for an early metal's d and 0.7 for a metal's p."}, "notes": ["Our DFT code projects the states on free atoms' orbitals, made orthogonal by Löwdin's method, and our own script averages over energy, so counts and shares are approximate.", "A shell's centre is the mean energy of the middle 80% of its filled states, over all its element's atoms, and its marks are the means around their 10% and 90% points. Its count includes its share of the bonds, so a formally empty shell has one too.", "Energies are from the Fermi level, and states are counted down to −12 eV, or −17 for Nb 4d and V 3d. A shell may have gaps between its marks, so its centre is a mean and needn't be a level. Weight in a distant band can pull a mark far out, and the centre too.", "Densities of states are of both spins, and are converged to about 5%, except beside narrow peaks and in dips. Those at the Fermi level are averaged over about 0.1 eV, so beside a steep edge they take in its tail.", "The rest of the states lies in shells that aren't named, such as most elements' outer s, or in no orbital, as between the atoms. Most metals' empty p shells aren't projected on, so their neighbours' counts and shares take in part of that weight.", "These states are calculated without spin–orbit coupling, which would split Pt 5d.", "The remaining notes are on the crystal's structure and ground state.", "r²SCAN can give a metal moments that are too large, or that the real one lacks, and can choose the wrong order."], "structure": {"cell": {"a": 5.089, "c": 5.068}, "sites": [["Nb", "4j", 0.2506, 0, 0], ["V", "2f", 0.5, 0.5, 0.25], ["Pt", "2c", 0, 0.5, 0]], "relaxed_in": "r²SCAN", "starting_structure": "a calculated one from the Open Quantum Materials Database"}, "values": {"filled_shells": {"Nb 4d": {"electrons_per_atom": 4.3, "centre_eV": -2.47, "lower_mark_eV": -5.2, "upper_mark_eV": -0.7}, "V 3d": {"electrons_per_atom": 3.8, "centre_eV": -1.46, "lower_mark_eV": -4.0, "upper_mark_eV": -0.4}, "Pt 5d": {"electrons_per_atom": 8.7, "centre_eV": -4.4, "lower_mark_eV": -5.2, "upper_mark_eV": -2.3}}, "states_at_the_fermi_level_per_eV_per_atom": 0.92, "mean_states_per_eV_per_atom_in_ranges_from_the_fermi_level": {"−1.5 to 0 eV": 1.01, "−0.3 to 0 eV": 0.62, "0 to 0.3 eV": 0.83, "0 to 1.5 eV": 0.88}, "shares_at_the_fermi_level_percent": {"Nb 4d": 49, "V 3d": 31, "Pt 5d": 10, "the rest": 10}, "states_at_the_fermi_level_per_eV_per_atom_of_its_element": {"Nb 4d": 0.9, "V 3d": 1.16, "Pt 5d": 0.37}}, "ground_state": {"method": "r²SCAN", "program": "our DFT code", "energy_above_hull_meV_per_atom": 24, "magnetic_order": "antiferromagnetic"}, "notes_on_the_results": {"notes": ["Within 1.5 eV of the Fermi level the density of states, per eV and atom and averaged over about 0.1 eV, is highest (1.47) at −1.40 eV. It stays above half of that from −2.33 to −0.38 eV, which reaches beyond those 1.5 eV. Within 1.5 eV of the Fermi level it is lowest (0.46) at +1.25 eV."]}, "run_times": {"this_property": ["Our DFT code, r²SCAN single point with density of states (8 atoms, 7×7×7 k-mesh, 13×13×13 k-mesh for the density of states, spin-polarised): 46 s on 16 vCPUs (AMD EPYC)."]}}